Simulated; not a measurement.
{"step": "ScI3* + AlI2* → AlI3* + ScI2*", "face": "Al₃Sc(111)", "about": "Part of a network of reactions for the thermal atomic layer deposition of Al3Sc on itself. The slab was cut from the crystal at rev-vdW-DF2's lattice (a = 4.094 Å), and is 7.3 Å thick, with its lowest 50% of atoms held and Al and Sc outermost. In rev-vdW-DF2 it had the lowest surface energy of 9 endings of 5 low-index faces that aren't polar, each in its smallest cell, at chemical potentials midway between those of the film's equilibria with its two neighbouring solids. In rev-vdW-DF2's tests of this slab with Cl, CO and an adatom, a finer k-mesh than the energies' moved an energy of adsorption by up to 0.03 eV (2.3%), a wider cell (where the site was the same) by 0.04 eV (2.8%), and more held layers by 0.11 eV (7.6%), where the percentages are of those energies' mean size.", "method": "Plane-wave PAW DFT in our DFT code. rev-vdW-DF2 made the structures and vibrations, from starts that learned potentials proposed, and r²SCAN+rVV10, optB88-vdW and RPBE are single points on those structures. optB88-vdW is close kin to rev-vdW-DF2, so their agreement shows little, and RPBE has no dispersion, so it binds large fragments too weakly. A star marks what is adsorbed. Each fragment is alone in its cell on a clean face, where a film that grows is crowded and rough. Energies are electronic, with no zero-point energy unless they say so. The slab is Al84Sc28, with its lowest 56 atoms held, in a cell of 2.03 nm² by 25 Å, with a dipole correction. Its k-mesh is 2×2 shifted for structures and 2×2 shifted for energies, which are extrapolated from a Gaussian smearing of 0.2 eV. Each energy had a search for lower electronic states. rev-vdW-DF2's also tested for a magnet, and the other methods have spin only where it found one. Wavenumbers are with the slab held still, so by the reduced mass the stretch of a bond to one of its atoms is too low, by up to about half where that atom is much the lighter. Reactants and products are each at their lowest found, and apart, from runs that aren't among those timed here. For a metal complex that any cycle doses, a whole silane, H2, O2, O3 and N2O, that is only among the forms in which it lands from the gas. Atoms count as bonded within 1.22 times the sum of their covalent radii plus 0.1 Å, and hollows of different stacking aren't told apart.", "search": "The learned potential PET-MAD began 36 scans and 80 guesses with the bonds half made, and refined the lowest, which it also tried at 24 other places. Another learned potential climbed from 32 copies of the lowest tops. DFT tried 2 of the lowest paths, and a lower one may exist. Moves between sites and conformers are taken to be faster than the step. One calculator jumped between all these structures, which is the likely cause of any warning on its trajectory's energy.", "known_errors": ["Against 15 barriers of small molecules on Ru, Rh, Ir and NiAl, derived from measurements (three are those of functionals that match molecular beams, one of them RPBE), the mean absolute error was 0.41 eV (46% of the mean size) in rev-vdW-DF2, 0.50 (55%) in r²SCAN+rVV10, 0.35 (39%) in optB88-vdW and 0.16 (18%) in RPBE. On average rev-vdW-DF2 put the 7 from the gas 0.56 eV (77%) too low, the 5 splittings on the surface 0.29 eV (31%) too low and the 3 recombinations 0.28 eV (22%) too high. In rev-vdW-DF2, 29 differences between them of over 0.2 eV (0.87 on average) were 58% off, and 86% had the right sign. So rev-vdW-DF2 missed our pass mark (0.2 eV and 25%, with differences under 50% off and 85% right in sign). RPBE met it. Trends between faces are barely tested. No measured case had a halogen, a precursor or a large ligand, or was on Mo or a silicide.", "In all 26 whole reactions that were checked against tabulated enthalpies (of metal halides, carbonyls and RuO₄), all four methods put the way from the gaseous precursor to the film too far uphill, by a mean 1.6 to 1.9 eV a molecule (47% to 57% of the mean size). Their spread doesn't show this error, and how it's shared among the steps is unknown.", "A random 162 steps were searched again on PET-MAD alone, about three times as hard and from another seed. In rev-vdW-DF2 its top was over 0.1 eV lower (about 14% of a typical barrier) in 24, and that much higher in 11. Only 10 of the lower ones were converged saddles that lead to the products, and those were at most 0.5 eV lower.", "As a test of the program alone, VASP made r²SCAN+rVV10 single points on the same structures for 1099 steps of smaller fragments without spin. Its barriers differed from our DFT code's by a mean 0.004 eV (0.6% of their mean size), and by at most 0.03."], "outcome": "The top is a saddle that was converged on DFT's forces, with a negative curvature along its mode. DFT relaxations from its two sides gave the structures before and after it. Those could stop at 0.05 eV/Å, so either may be a shelf and no true minimum.", "top_above_the_reactants_eV": {"rev-vdW-DF2": 0.43, "r²SCAN+rVV10": 0.45, "optB88-vdW": 0.5, "RPBE": 0.56, "range": "0.13 eV, 27% of their mean size (0.07 eV without RPBE)"}, "reaction_energy_eV": {"rev-vdW-DF2": 0.71, "r²SCAN+rVV10": 0.73, "optB88-vdW": 0.73, "RPBE": 0.68, "range": "0.05 eV, 7% of their mean size (0.02 eV without RPBE)", "signs": "agree"}, "rates": {"about": "By transition-state theory, at kT/h over the highest in free energy of the top and the two sides, with no tunnelling, diffusion or count of equivalent paths. Where two fragments meet, a constant is per site, and is to be multiplied by both coverages. The adsorbate's atoms vibrate harmonically on a rigid slab, with imaginary modes and those under 50 cm⁻¹ raised to that, which understates the entropy of what is loosely bound.", "°C": [200, 300, 400], "forward": {"rev-vdW-DF2_zero_point_change_to_the_top_eV": -0.01, "rev-vdW-DF2_prefactor_over_the_top_at_300_°C_per_s": "1.0e+12", "log10_rate_constant_per_s": {"rev-vdW-DF2": [5.6, 7.0, 8.0], "r²SCAN+rVV10": [5.3, 6.8, 7.8], "optB88-vdW": [5.4, 6.8, 7.8], "RPBE": [5.9, 7.2, 7.9], "range": [0.6, 0.4, 0.2], "range_without_RPBE": [0.3, 0.2, 0.2]}}, "backward": {"rev-vdW-DF2_zero_point_change_to_the_top_eV": -0.01, "rev-vdW-DF2_prefactor_over_the_top_at_300_°C_per_s": "7.8e+11", "log10_rate_constant_per_s": {"rev-vdW-DF2": [13.0, 13.1, 13.1], "r²SCAN+rVV10": [13.0, 13.1, 13.1], "optB88-vdW": [13.0, 13.1, 13.1], "RPBE": [13.0, 13.0, 12.8], "range": [0.0, 0.1, 0.3], "range_without_RPBE": [0.0, 0.0, 0.0]}}}, "in_rev-vdW-DF2": {"apart": {"ScI3*": "Sc to 3 Al; I to 1 Sc (×3)", "AlI2*": "Al to 2 Al and 1 Sc; I to 1 Sc (×2)", "AlI3*": "Al to 2 Al and 1 Sc; I to 1 Sc (×3)", "ScI2*": "Sc to 3 Al; I to 1 Sc (×2)"}, "along_the_path": {"before": {"eV_against_the_top_on_the_structures_mesh": -0.56, "parting_Sc1–I3_Å": 3.0, "forming_I3–Al5_Å": 4.64, "bonded": "Sc to 3 Al; I to 1 Al and 1 Sc (×2); I to 1 Sc (×2); Al to 3 Al and 1 Sc"}, "top": {"eV_against_the_top_on_the_structures_mesh": 0.0, "parting_Sc1–I3_Å": 3.6, "forming_I3–Al5_Å": 2.81, "bonded": "Sc to 3 Al; I to 1 Al and 1 Sc; I to 1 Sc (×3); Al to 2 Al and 1 Sc"}, "after": {"eV_against_the_top_on_the_structures_mesh": -0.2, "parting_Sc1–I3_Å": 5.03, "forming_I3–Al5_Å": 2.77, "bonded": "Sc to 3 Al; I to 1 Al and 1 Sc; I to 1 Sc (×3); Al to 2 Al and 1 Sc"}}, "at_the_top": {"bonds_to_the_slab_Å": {"Sc1–Al(s)": [2.86, 2.9, 2.97], "I2–Sc(s)": [3.0], "I2–Al(s)": [3.02], "I3–Sc(s)": [2.97], "I4–Sc(s)": [2.99], "Al5–Al(s)": [2.71, 2.75], "Al5–Sc(s)": [3.1], "I7–Sc(s)": [3.07]}, "own_bonds_Å": {"Sc1–I2": 2.96, "Sc1–I4": 2.83, "Sc1–Al5": 3.16, "I3–Al5": 2.81, "Sc1–I6": 2.93, "Al5–I6": 2.75, "Al5–I7": 2.75}, "bader_charge_e": -0.95, "bader_charges_e": {"Sc1": 1.44, "I2": -0.63, "I3": -0.67, "I4": -0.63, "Al5": 0.85, "I6": -0.65, "I7": -0.65}, "work_function_eV": {"clean": 4.43, "with_it": 4.53}, "d_band_centre_of_the_bonded_atoms_when_clean_eV": 1.96, "largest_move_of_a_slab_atom_Å": 0.28, "wavenumbers_cm-1": "28i 19 24 28 37 45 47 61 63 71 75 82 85 95 95 142 163 195 213 247 266", "structure_Å": "Sc1 0.00 0.00 2.19; I2 -2.82 -0.85 2.46; I3 2.64 2.33 2.93; I4 1.30 -2.39 2.95; Al5 0.09 3.16 2.10; I6 -0.85 1.83 4.32; I7 -1.29 5.43 2.77; Al(s) 1.80 -0.17 -0.16; Al(s) -0.88 -1.16 -0.27; Al(s) -0.46 1.69 -0.11; Sc(s) -3.13 0.69 -0.10; Al(s) -3.77 -2.17 -0.10; Sc(s) 2.31 2.64 0.00; Sc(s) 1.25 -3.01 0.02; Al(s) 0.29 4.62 -0.22; Sc(s) -2.01 6.39 -0.06"}}, "notes": ["Whatever has over nine atoms other than H, or touched its own image, is in a wider cell than the rest. Each energy is taken against its own cell's clean slab.", "In rev-vdW-DF2, r²SCAN+rVV10, optB88-vdW, RPBE the top lies below the reactants or the products, so the barrier is only the rise to the higher of those."], "notes_on_the_results": {"doubts": ["The minimum just before the top, with the reactants side by side, lies 0.13 eV below them apart, so the barrier from there is that much higher."]}, "run_times": ["a search for a fragment's poses with the learned potential PET-MAD (116 atoms): 790 s on 16 vCPUs (AMD EPYC).", "a search for a step's saddles with the learned potential PET-MAD (119 atoms): 4,123 s on 16 vCPUs (Intel Xeon).", "rev-vdW-DF2 search for a saddle and its ends in our DFT code, with the learned potential PET-MAD choosing the steps (119 atoms): 1,040 s on 16 vCPUs (AMD EPYC).", "rev-vdW-DF2 relaxation of a slab in our DFT code (112 atoms): 53 s on 16 vCPUs (AMD EPYC).", "rev-vdW-DF2 single point on a slab in our DFT code, with a search for lower electronic states, 3 runs (112 to 119 atoms): 30 to 350 s each on 16 vCPUs (AMD EPYC, Intel Xeon).", "r²SCAN+rVV10 single point on a slab in our DFT code, with a search for lower electronic states, 2 runs (112 to 119 atoms): 115 to 126 s each on 16 vCPUs (AMD EPYC).", "optB88-vdW single point on a slab in our DFT code, with a search for lower electronic states, 2 runs (112 to 119 atoms): 43 to 95 s each on 16 vCPUs (AMD EPYC, Intel Xeon).", "RPBE single point on a slab in our DFT code, with a search for lower electronic states, 2 runs (112 to 119 atoms): 24 to 31 s each on 16 vCPUs (AMD EPYC).", "searches for saddles and their ends with a learned potential, and not DFT (119 atoms): 32 s on one shared H100.", "rev-vdW-DF2 force constants of an adsorbate by finite differences in our DFT code, 2 runs (119 atoms): 438 to 1,594 s each on 16 vCPUs (AMD EPYC, Intel Xeon)."]}